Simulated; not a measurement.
{"formula": "Ba2AgSb", "space_group": "Amm2", "property": "electric field gradients and quadrupole couplings", "method": {"name": "r²SCAN+rVV10", "program": "dft", "known_error": "These runs use's own PAW data, which differ from the ground state's."}, "notes": ["The gradients are for atoms at rest. Vzz is the tensor's principal value of largest size. A coupling is the size of eQVzz/h, for the isotope's tabulated quadrupole moment Q (Stone, IAEA, INDC(NDS)-0833, 2021). A site's number counts its element's sites in the structure's order.", "Spin–orbit coupling is left out, which can move the gradients at and beside Sb. In our tests it moved some heavy elements' by next to nothing, and Bi's in Bi₂Se₃ by over half."], "caution": "Some of these results are doubtful; see the notes after them.", "values": {"sites": {"Ba1": {"Vzz_1e21_V_per_m2": 10.5, "asymmetry": 0.0, "isotope": "137Ba", "quadrupole_coupling_size_MHz": 60.2, "highest_NQR_line_MHz": 30.1}, "Ba2": {"Vzz_1e21_V_per_m2": -6.12, "asymmetry": 0.49, "isotope": "137Ba", "quadrupole_coupling_size_MHz": 34.9, "highest_NQR_line_MHz": 18.2}, "Ag": {"Vzz_1e21_V_per_m2": 13.0, "asymmetry": 0.18}, "Sb": {"Vzz_1e21_V_per_m2": -12.8, "asymmetry": 0.17, "Vzz_axis": "along b", "isotope": "121Sb", "quadrupole_coupling_size_MHz": 169, "highest_NQR_line_MHz": 50.3}}}, "structure": {"cell": {"a": 4.943, "b": 4.76, "c": 12.625}, "sites": [["Ba", "2a", 0, 0, 0], ["Ba", "2b", 0.5, 0, 0.2729], ["Ag", "2a", 0, 0, 0.709], ["Sb", "2b", 0.5, 0, 0.5606]], "relaxed_in": "r²SCAN+rVV10", "starting_structure": "a calculated one from the Alexandria database"}, "ground_state": {"method": "r²SCAN+rVV10", "program": "dft", "energy_above_hull_meV_per_atom": 96, "magnetic_order": "none"}, "notes_on_the_results": {"notes": ["By Löwdin's projections in the DFT code, Sb's p orbital along the axis of Vzz holds 1.37 electrons, and the two across it 1.32 each on average. These counts move charge from anions to cations, so they compare only between sites with like neighbours, and to about 0.03 electron. In our tests an imbalance of under 0.2 electron followed the gradient poorly.", "At Ba1, Ba2 and Ag, a coarser mesh of k-points may change the gradient by up to a quarter, or by 0.04 × 10²¹ V/m² where it is small.", "The remaining notes are on the crystal's structure and ground state.", "Another structure of this formula, one from the Materials Project in space group Fm-3m, lies 47 meV per atom below the crystal.", "The ground state's bands, in r²SCAN+rVV10, touch or overlap only slightly, and that functional can close a real gap."]}, "run_times": {"this_property": ["r²SCAN+rVV10 single point with electric field gradients (4 atoms, 6,804 k-points): 85 s on 16 vCPUs (Intel Xeon).", "r²SCAN+rVV10 single point with electric field gradients on a coarser k-mesh as a check (4 atoms, 2,646 k-points): 33 s on 4 vCPUs (Intel Xeon).", "r²SCAN+rVV10 single point (4 atoms, 270 k-points): 17 s on 4 vCPUs (AMD EPYC).", "Together these used 26 vCPU-minutes."]}}